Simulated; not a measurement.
{"property": "adsorption energy", "adsorbate": "Hf(NMe2)4", "adsorbate_name": "tetrakis(dimethylamido)hafnium", "adsorbate_formula": "C8H24HfN4", "surface": "bare β-Mo₂N(001)", "series": ["Adsorption of compounds of Hf on bare β-Mo₂N(001), changing the ligands", "Adsorption of Hf(NMe2)4 on the bare (100) faces of cubic nitrides and carbides, changing the compound"], "definition": "The energy of the slab with one adsorbate, less those of the relaxed clean slab and the free adsorbate, so that a negative one means binding. It has no zero-point, thermal or spin–orbit term.", "method": "Plane-wave PAW DFT, with a dipole correction and Gaussian smearing of 0.2 eV, extrapolated to none. r²SCAN+rVV10 relaxed the slabs at a cutoff of 570 eV with a shifted 2×2 mesh, and their energies are single points with a Γ-centred 3×3 mesh. rev-vdW-DF2 and vdW-DF2 each relaxed the lowest structure and its references again, with no search of its own (so a looser form may be lower in it) and with the slab scaled to its own lattice, at 510 eV (570 for vdW-DF2). The free adsorbate is in a box, at Γ with 0.01 eV of smearing, relaxed from a conformer that the learned potential OrbMol chose. The DFT code's cutoffs are the middle of a smooth edge, and its single points have its search for lower electronic states. The slab's runs have no spin, though r²SCAN+rVV10 would lower the clean one's free energy at this smearing by 0.04 eV by making it magnetic, which is probably an artefact.", "slab": "The slab was cut from the bulk crystal, with 4 atomic layers. The lowest 2 are held at the bulk's places. The best arrangements from annealing with the learned potential PET-MAD-S were at most 0.01 eV lower in DFT. Its cell has 64 Mo and 32 N, and one adsorbate on one side, which is 0.69 per nm².", "search": "The learned potential PET-MAD with D3 and another learned potential proposed poses from 240 starts and 48 further moves. DFT took a few steps in 10 trials, and went on to relax 4. The search was for the whole molecule, and didn't look for its reactions, whose products may lie much lower. Starts were put in contact, so a barrier may lie between the gas and a structure here.", "known_errors": "Against 5 measured energies of small molecules on RuO₂, IrO₂ and TiN, r²SCAN+rVV10 failed our check. It missed them by 0.47 eV on average (41% of their mean), mostly binding too strongly. The other methods' errors in the energies were 31% in rev-vdW-DF2, 17% in vdW-DF2 and 36% in RPBE. None of those adsorbates had Hf. Against the RPA on its own structures, on Cu, Ru, Mo and TiN, r²SCAN+rVV10 bound molecules more strongly by 0.42 eV on average (44%, in 38 cases), and atoms and radicals by 0.45 eV (12%, in 17). rev-vdW-DF2 did so by 21% and 13%. In 70 random cases, two searches that were at least as thorough as this one differed by over 0.05 eV in five (by up to 1.2 eV, or about 50%), and in a sixth only one of them found a minimum with the molecule whole. So a lower structure is missed in a few per cent or more. In 25 cases, 1.3 to 2 times the area moved the energy by 0.02 eV on average (1%), and 0.19 at most. On ten metallic faces two more held layers moved CO's and O's energies by 0.06 eV on average (2%), and by 0.13 at most.", "notes": ["The energies here count from a higher, metastable form."], "adsorption_energy_eV": {"r²SCAN+rVV10": -4.11, "rev-vdW-DF2": -3.57, "vdW-DF2": -2.45}, "agreement": "The 3 functionals agree on the sign. They span 1.66 eV, or 40% of r²SCAN+rVV10's value.", "log10_of_the_desorption_rate_per_s": {"about": "Only an estimate, which takes the binding energy for the barrier. Its prefactor of 1e16 per second is assumed, and could be off by two or three powers of ten. Each 0.1 eV of error in the energy is about another, and r²SCAN+rVV10 mostly binds too strongly, so the true rate is probably higher, and may lie outside the range. A reaction may come first.", "150 °C": {"r²SCAN+rVV10": -33, "range_over_the_functionals": [-33, -13]}, "300 °C": {"r²SCAN+rVV10": -20, "range_over_the_functionals": [-20, -6]}}, "in_r²SCAN+rVV10": {"geometry": {"about": "A bond here is a distance within 0.4 Å of the sum of two covalent radii, or 0.3 Å with H.", "binding": "Its Hf is bonded to 1 Mo and 1 N of the surface; 3 of its N are each bonded to 1 Mo of the surface.", "bonds_to_the_surface": {"adsorbate Hf (which had bonds to 4 N) to surface Mo (which had 2 N among its neighbours)": {"ang": [2.92], "bond_index_ICOBI": [0.32]}, "adsorbate Hf (which had bonds to 4 N) to surface N (which had bonds to 5 Mo)": {"ang": [2.28], "bond_index_ICOBI": [0.43]}, "adsorbate N (which had bonds to 2 C and 1 Hf) to surface Mo (which had 3 N among its neighbours)": {"ang": [2.25, 2.25], "bond_index_ICOBI": [0.43, 0.43]}, "adsorbate N (which had bonds to 2 C and 1 Hf) to surface Mo (which had 2 N among its neighbours)": {"ang": [2.3], "bond_index_ICOBI": [0.35]}}, "height_of_its_lowest_N_over_the_outermost_Mo_and_N_ang": 2.11, "its_most_changed_bonds_free_and_adsorbed_ang": {"Hf–N": [[2.034, 2.224], [2.034, 2.202], [2.034, 2.126], [2.035, 2.088]], "C–N": [[1.449, 1.475], [1.445, 1.47], [1.445, 1.468], [1.445, 1.466]], "C–H": [[1.1, 1.123], [1.101, 1.089], [1.1, 1.108], [1.096, 1.103]]}, "largest_move_in_the_slab_but_for_H_ang": {"N": 0.25}, "shortest_distance_to_its_periodic_images_ang": 4.31}, "parts_of_the_energy_eV": {"straining_the_slab": 0.68, "straining_the_adsorbate": 1.93, "between_its_periodic_images_without_the_slab": -0.01, "joining_the_two_in_those_shapes": -6.71}, "rVV10's_term_within_the_whole_eV": -1.39, "bader_charges_e": {"net_on_the_adsorbate's_atoms": -0.24, "at_its_closest_bonds_before_and_after": {"adsorbate Hf (which had bonds to 4 N)": [2.4, 2.3], "surface N (which had bonds to 5 Mo)": [-1.52, -1.65], "surface Mo (which had 3 N among its neighbours)": [0.94, 1.03], "adsorbate N (which had bonds to 2 C and 1 Hf)": [-1.27, -1.24]}}, "dipole_of_the_free_adsorbate_debye": 0.01, "work_function_clean_and_covered_eV": [3.79, 2.91], "d_band_centre_of_the_clean_site_from_the_fermi_level_eV": {"Mo": -0.34}, "other_relaxed_structures": [{"binding": "Its Hf is bonded to 1 N of the surface; 3 of its N are each bonded to 1 Mo of the surface.", "closest_bonds": ["adsorbate Hf (which had bonds to 4 N) to surface N (which had bonds to 5 Mo), 2.23 Å", "adsorbate N (which had bonds to 2 C and 1 Hf) to surface Mo (which had 2 N among its neighbours), 2.26 Å"], "energy_from_the_same_zero_eV": -4.11}, {"binding": "Its Hf is bonded to 1 Mo of the surface; 3 of its N are each bonded to 1 Mo of the surface.", "closest_bonds": ["adsorbate Hf (which had bonds to 4 N) to surface Mo (which had 2 N among its neighbours), 2.93 Å", "adsorbate N (which had bonds to 2 C and 1 Hf) to surface Mo (which had 3 N among its neighbours), 2.25 Å"], "energy_from_the_same_zero_eV": -4.04}], "structure": {"about": "In Å, from the slab's nearest atom, with z along the outward normal.", "cell_ang": [[12.014, 0.0, 0.0], [0.0, 12.014, 0.0], [0.0, 0.0, 30.0]], "adsorbate": ["Hf 1.14 1.95 2.30", "C 0.16 4.88 2.50", "N -0.28 3.52 2.16", "C -1.66 3.36 2.62", "H 1.20 5.04 2.21", "H -0.50 5.64 2.02", "H 0.07 5.09 3.57", "H -2.27 4.23 2.34", "H -1.72 3.23 3.71", "H -2.10 2.46 2.16", "C 3.58 3.87 3.01", "N 3.21 2.69 2.21", "C 4.09 1.60 2.67", "H 4.65 4.09 2.91", "H 3.04 4.76 2.68", "H 3.35 3.70 4.08", "H 3.77 0.63 2.25", "H 4.09 1.53 3.76", "H 5.12 1.75 2.32", "C 0.51 2.85 5.37", "N 1.10 1.98 4.39", "C 1.82 0.93 5.08", "H -0.06 3.66 4.91", "H 1.27 3.31 6.02", "H -0.18 2.30 6.04", "H 2.33 0.25 4.39", "H 2.60 1.34 5.75", "H 1.15 0.32 5.71", "C -1.00 -0.14 2.96", "N 0.28 -0.10 2.23", "C 1.03 -1.28 2.66", "H -1.67 0.65 2.64", "H -1.51 -1.09 2.77", "H -0.83 -0.04 4.04", "H 2.05 -1.27 2.26", "H 1.06 -1.36 3.75", "H 0.55 -2.21 2.29"], "nearest_atoms_of_the_slab": ["Mo 0.00 0.00 0.00", "Mo 3.14 3.09 0.00", "Mo 0.11 6.11 -0.10", "N 1.64 1.48 0.12", "Mo -0.01 3.15 -0.10", "N -1.50 4.62 -0.03", "Mo -3.00 3.02 -0.11", "N -1.49 -1.49 0.20", "Mo 0.06 -2.95 -0.19", "Mo 3.10 0.02 -0.23", "N 4.61 4.60 0.20", "Mo 6.08 3.07 -0.20", "N 4.60 -1.47 0.24", "Mo 3.11 -2.94 -0.10", "Mo 6.06 0.02 -0.10", "Mo 3.09 6.09 -0.19", "Mo -2.97 0.04 -0.19", "N 7.53 1.53 0.23", "N 1.59 -4.41 0.22", "Mo -2.95 6.08 -0.23", "Mo -2.96 -2.99 -0.09", "Mo 6.11 6.07 -0.09"]}}, "as_the_other_functionals_relaxed_it": {"rev-vdW-DF2": {"lattice_longer_by_percent": 0.3, "binding": "Its Hf is bonded to 1 N of the surface; 3 of its N are each bonded to 1 Mo of the surface.", "bond_from_its_Hf_to_N_ang": 2.29}, "vdW-DF2": {"lattice_longer_by_percent": 2.9, "binding": "Its Hf is bonded to 1 N of the surface; 3 of its N are each bonded to 1 Mo of the surface.", "bond_from_its_Hf_to_N_ang": 2.33}}, "orbital_levels_from_the_vacuum_eV": {"about": "An empty level within 1.2 eV of the vacuum is left out.", "r²SCAN+rVV10": {"free_adsorbate": {"highest_filled": -4.74}}}, "runs_below": "They are those on the slab with its adsorbate, and any that ran out of memory. The references' had like inputs, and are left out with their warnings. The first steps were stopped after six on purpose, which the DFT code can call a failure.", "run_times": ["run in the DFT code that needed more memory: 73 s on 8 vCPUs (AMD EPYC).", "relaxations with a learned potential, and not DFT (133 atoms): 41 s on one shared H100.", "search for poses with the learned potential PET-MAD-S 1.6.0 and D3 (133 atoms): 2,119 s on 16 vCPUs (AMD EPYC).", "r²SCAN+rVV10 first steps from several poses in the DFT code, 3 runs (133 atoms): 1,781 to 5,325 s each on 8 vCPUs (Intel Xeon).", "r²SCAN+rVV10 relaxation, 4 runs (133 atoms): 1,116 to 2,449 s each on 8 vCPUs (Intel Xeon).", "r²SCAN+rVV10 single point, 4 runs (133 atoms): 398 to 1,383 s each on 16 vCPUs (AMD EPYC, Intel Xeon).", "rev-vdW-DF2 relaxation (133 atoms): 762 s on 8 vCPUs (AMD EPYC).", "rev-vdW-DF2 single point (133 atoms): 218 s on 16 vCPUs (Intel Xeon).", "vdW-DF2 relaxation (133 atoms): 700 s on 8 vCPUs (AMD EPYC).", "vdW-DF2 single point (133 atoms): 146 s on 16 vCPUs (AMD EPYC)."]}